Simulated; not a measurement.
{"formula": "CsLuMnO3", "space_group": "Cmcm", "property": "magnetic ground state among collinear orders", "method": {"name": "r²SCAN+U (U = 1.7 eV on Mn)", "program": "dft", "known_error": "On oxides and halides with a U in our tests, it told rightly whether a magnet has a net moment or is an antiferromagnet in 158 of 184, missed measured ordered moments by 0.3 μB on average, and gave an order to 10 of 11 that really have none. Its competing phases and elements may have used any of our builds. Put on one zero, their energies agreed within 0.13 meV per atom in nine of ten, but about one magnetic run in fifty ended in another state."}, "notes": ["The moments are spins alone, and a site's is that within a sphere whose radius is about 0.4 of its atom's shortest bond.", "A label such as O2 counts that element's sites, in the structure's order.", "In our tests on oxides of divalent Mn or Ni, the gap in r²SCAN with a U was mostly too narrow, by up to 1.8 eV."], "caution": "Some of these results are doubtful; see the notes after them.", "values": {"magnetic_order": "antiferromagnetic", "kind_of_order_is_decided_in_this_method": true, "net_moment_μB_per_formula_unit": 0.0, "site_moments_μB": {"Mn": [3.79, -3.79], "O2": [0.04, -0.04]}, "list_of_orders": [{"order": "the ground state's order (spins opposed in all of the Mn–Mn pairs at 3.51 Å, none at 5.00 Å and half at 6.90 Å)", "energy_meV_per_magnetic_atom": -35}, {"order": "spins opposed in all of the Mn–Mn pairs at 3.51 Å, half at 5.00 Å and half at 6.90 Å", "energy_meV_per_magnetic_atom": -34}, {"order": "spins opposed in all of the Mn–Mn pairs at 3.51 Å, all at 5.00 Å and half at 6.90 Å", "energy_meV_per_magnetic_atom": -33}, {"order": "spins opposed in half of the Mn–Mn pairs at 3.51 Å, all at 5.00 Å and 1/4 at 6.90 Å", "energy_meV_per_magnetic_atom": -19.1}, {"order": "parallel spins", "energy_meV_per_magnetic_atom": 0}]}, "structure": {"cell": {"a": 3.498, "b": 14.212, "c": 9.012}, "sites": [["Cs", "4c", 0, 0.3004, 0.25], ["Lu", "4a", 0, 0, 0], ["Mn", "4c", 0, 0.5756, 0.25], ["O", "4c", 0, 0.9865, 0.25], ["O", "8f", 0, 0.4022, 0.5365]], "relaxed_in": "r²SCAN+U (U = 1.7 eV on Mn)", "starting_structure": "a calculated one from the Open Quantum Materials Database"}, "ground_state": {"method": "r²SCAN+U", "program": "dft", "energy_above_hull_meV_per_atom": 54}, "notes_on_the_results": {"notes": ["By their coarse meshes of k-points, the list's energies can be several meV off.", "Spins are opposed in all of the Mn–Mn pairs at 3.50 Å and in none at 4.99 Å. The spins form alternating (110) layers, 3.4 Å apart.", "This is the lowest state found from ten collinear starts. The list's distances and energies, per Mn, are from rougher runs with fewer k-points, on the structure relaxed from parallel spins. With the two compared states relaxed and with the full k-points, this state lies 36 meV per Mn below parallel spins. The list leaves out further states, from −5.4 up."]}}